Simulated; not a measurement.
{"formula": "ThPd6Pb", "space_group": "P4/mmm", "property": "Bader charges", "method": {"name": "r²SCAN, with Bader's analysis of the density", "program": "our DFT code", "known_error": "In our tests on over 100 crystals, our DFT code's and VASP's mean charges of an element differed by 0.01 e in the median, and by about 0.3 e at most, in perchlorates, where our DFT code's match a calculation with all the electrons."}, "notes": ["Sites are numbered by element in the order of the structure's list, and are given only where an element's atoms differ by 0.05 e or more.", "A Bader charge is not an oxidation state: in a salt it's usually smaller, and in an alloy it also counts how the atoms share the space.", "Our own script averages the atoms' charges, and gives any maximum of the density on a bond between two like atoms of a non-metal or metalloid to those atoms.", "Electrons between the atoms, as in an electride, count as an atom's unless the density has a maximum there.", "The values leave out spin–orbit coupling."], "structure": {"cell": {"a": 4.151, "c": 8.207}, "sites": [["Th", "1a", 0, 0, 0], ["Pd", "1c", 0.5, 0.5, 0], ["Pd", "1d", 0.5, 0.5, 0.5], ["Pd", "4i", 0, 0.5, 0.2508], ["Pb", "1b", 0, 0, 0.5]], "relaxed_in": "r²SCAN", "starting_structure": "a calculated one from the Open Quantum Materials Database"}, "values": {"mean_charges_e": {"Th": 1.81, "Pd": -0.4, "Pb": 0.59}, "charges_of_unlike_sites_e": {"Pd1": -0.53, "Pd2": -0.26, "Pd3": -0.4}, "mean_basin_volumes_Å3": {"Th": 18.4, "Pd": 17.4, "Pb": 18.6}}, "ground_state": {"method": "r²SCAN", "program": "our DFT code", "energy_above_hull_meV_per_atom": 0, "magnetic_order": "none"}, "run_times": {"this_property": ["Our DFT code, r²SCAN single point with Bader charges (8 atoms, 576 k-points): 41 s on 4 vCPUs (Intel Xeon)."]}}